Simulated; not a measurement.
{"formula": "C24H30Cl4N4O2", "space_group": "P-1", "property": "electric field gradients and quadrupole couplings", "method": {"name": "r²SCAN+rVV10", "program": "dft", "known_error": "In our tests on 74 crystals, 83 quadrupole couplings of various elements lay typically 10% from the measured ones, and within 25% four times in five, though small ones can be far off."}, "notes": ["The gradients are for atoms at rest. Vzz is the tensor's principal value of largest size. A coupling is the size of eQVzz/h, for the isotope's tabulated quadrupole moment Q (Stone, IAEA, INDC(NDS)-0833, 2021). A site's number counts its element's sites in the structure's order.", "Our tests had no ²H, and no ¹⁴N in a molecule. Where water or a CH₃, NH₃ or NH₄ group turns, a measured coupling is an average, and can be far smaller.", "The remaining notes are on the crystal's structure and ground state.", "In a crystal of molecules, the gap in r²SCAN+rVV10 was typically 35 to 45% narrower than by G₀W₀ in our tests."], "caution": "Some of these results are doubtful; see the notes after them.", "values": {"sites": {"C1": {"Vzz_1e21_V_per_m2": 3.13, "asymmetry": 0.2}, "C2": {"Vzz_1e21_V_per_m2": 2.66, "asymmetry": 0.42}, "C3": {"Vzz_1e21_V_per_m2": 2.99, "asymmetry": 0.19}, "C4": {"Vzz_1e21_V_per_m2": 3.01, "asymmetry": 0.13}, "C5": {"Vzz_1e21_V_per_m2": 3.78, "asymmetry": 0.48}, "C6": {"Vzz_1e21_V_per_m2": -3.11, "asymmetry": 0.56}, "C7": {"Vzz_1e21_V_per_m2": -3.37, "asymmetry": 0.92}, "C8": {"Vzz_1e21_V_per_m2": 2.93, "asymmetry": 0.18}, "C9": {"Vzz_1e21_V_per_m2": 2.51, "asymmetry": 0.31}, "C10": {"Vzz_1e21_V_per_m2": 4.54, "asymmetry": 0.15}, "C11": {"Vzz_1e21_V_per_m2": -3.43, "asymmetry": 0.82}, "C12": {"Vzz_1e21_V_per_m2": 3.31, "asymmetry": 0.19}, "H1": {"Vzz_1e21_V_per_m2": 2.81, "asymmetry": 0.08, "isotope": "2H", "quadrupole_coupling_size_MHz": 0.194, "highest_NQR_line_MHz": 0.149}, "H2": {"Vzz_1e21_V_per_m2": 2.74, "asymmetry": 0.08, "isotope": "2H", "quadrupole_coupling_size_MHz": 0.19, "highest_NQR_line_MHz": 0.146}, "H3": {"Vzz_1e21_V_per_m2": 2.57, "asymmetry": 0.06, "isotope": "2H", "quadrupole_coupling_size_MHz": 0.178, "highest_NQR_line_MHz": 0.136}, "H4": {"Vzz_1e21_V_per_m2": 2.68, "asymmetry": 0.09, "isotope": "2H", "quadrupole_coupling_size_MHz": 0.185, "highest_NQR_line_MHz": 0.143}, "H5": {"Vzz_1e21_V_per_m2": 2.53, "asymmetry": 0.05, "isotope": "2H", "quadrupole_coupling_size_MHz": 0.175, "highest_NQR_line_MHz": 0.133}, "H6": {"Vzz_1e21_V_per_m2": 2.76, "asymmetry": 0.08, "isotope": "2H", "quadrupole_coupling_size_MHz": 0.19, "highest_NQR_line_MHz": 0.147}, "H7": {"Vzz_1e21_V_per_m2": 1.99, "asymmetry": 0.19, "isotope": "2H", "quadrupole_coupling_size_MHz": 0.138, "highest_NQR_line_MHz": 0.11}, "H8": {"Vzz_1e21_V_per_m2": 2.12, "asymmetry": 0.06, "isotope": "2H", "quadrupole_coupling_size_MHz": 0.147, "highest_NQR_line_MHz": 0.112}, "H9": {"Vzz_1e21_V_per_m2": 2.87, "asymmetry": 0.09, "isotope": "2H", "quadrupole_coupling_size_MHz": 0.198, "highest_NQR_line_MHz": 0.153}, "H10": {"Vzz_1e21_V_per_m2": 3.43, "asymmetry": 0.11, "isotope": "2H", "quadrupole_coupling_size_MHz": 0.237, "highest_NQR_line_MHz": 0.184}, "H11": {"Vzz_1e21_V_per_m2": 1.86, "asymmetry": 0.08, "isotope": "2H", "quadrupole_coupling_size_MHz": 0.128, "highest_NQR_line_MHz": 0.099}, "H12": {"Vzz_1e21_V_per_m2": 3.3, "asymmetry": 0.12, "isotope": "2H", "quadrupole_coupling_size_MHz": 0.228, "highest_NQR_line_MHz": 0.178}, "H13": {"Vzz_1e21_V_per_m2": 2.61, "asymmetry": 0.05, "isotope": "2H", "quadrupole_coupling_size_MHz": 0.18, "highest_NQR_line_MHz": 0.137}, "H14": {"Vzz_1e21_V_per_m2": 2.76, "asymmetry": 0.05, "isotope": "2H", "quadrupole_coupling_size_MHz": 0.19, "highest_NQR_line_MHz": 0.145}, "H15": {"Vzz_1e21_V_per_m2": 2.83, "asymmetry": 0.04, "isotope": "2H", "quadrupole_coupling_size_MHz": 0.196, "highest_NQR_line_MHz": 0.149}, "O": {"Vzz_1e21_V_per_m2": -12.7, "asymmetry": 0.8, "isotope": "17O", "quadrupole_coupling_size_MHz": 7.89, "highest_NQR_line_MHz": 2.15}, "N1": {"Vzz_1e21_V_per_m2": 2.09, "asymmetry": 0.9, "isotope": "14N", "quadrupole_coupling_size_MHz": 1.04, "highest_NQR_line_MHz": 1.01}, "N2": {"Vzz_1e21_V_per_m2": -3.63, "asymmetry": 0.89, "isotope": "14N", "quadrupole_coupling_size_MHz": 1.8, "highest_NQR_line_MHz": 1.75}, "Cl1": {"Vzz_1e21_V_per_m2": -4.05, "asymmetry": 0.53, "Vzz_axis": "at 90° to the line to its nearest atom, an H", "isotope": "35Cl", "quadrupole_coupling_size_MHz": 8.0, "highest_NQR_line_MHz": 4.18}, "Cl2": {"Vzz_1e21_V_per_m2": -2.95, "asymmetry": 0.32, "Vzz_axis": "at 86° to the line to its nearest atom, an H", "isotope": "35Cl", "quadrupole_coupling_size_MHz": 5.83, "highest_NQR_line_MHz": 2.96}}}, "structure": {"cell": {"a": 8.846, "b": 8.949, "c": 9.556, "alpha": 64.07, "beta": 77.95, "gamma": 68.9}, "sites": [["C", "2i", 0.0101, 0.0258, 0.2905], ["C", "2i", 0.0414, 0.0379, 0.4227], ["C", "2i", 0.0877, 0.0959, 0.1459], ["C", "2i", 0.1549, 0.1225, 0.4044], ["C", "2i", 0.1805, 0.4504, 0.9001], ["C", "2i", 0.1989, 0.1788, 0.1323], ["C", "2i", 0.2035, 0.5441, 0.6122], ["C", "2i", 0.2334, 0.1923, 0.2606], ["C", "2i", 0.2558, 0.5365, 0.7427], ["C", "2i", 0.3713, 0.6183, 0.7219], ["C", "2i", 0.3732, 0.7105, 0.4468], ["C", "2i", 0.4304, 0.7062, 0.5724], ["H", "2i", 0.0606, 0.0875, 0.0445], ["H", "2i", 0.0756, 0.0384, 0.7031], ["H", "2i", 0.0592, 0.4537, 0.8888], ["H", "2i", 0.1135, 0.4847, 0.6189], ["H", "2i", 0.1764, 0.5138, 0.9765], ["H", "2i", 0.1852, 0.134, 0.5027], ["H", "2i", 0.2213, 0.6325, 0.3728], ["H", "2i", 0.2851, 0.1974, 0.9065], ["H", "2i", 0.319, 0.2593, 0.2477], ["H", "2i", 0.3486, 0.6981, 0.0559], ["H", "2i", 0.3936, 0.2561, 0.9909], ["H", "2i", 0.386, 0.8516, 0.905], ["H", "2i", 0.4124, 0.6166, 0.8223], ["H", "2i", 0.4122, 0.7785, 0.3272], ["H", "2i", 0.4815, 0.2267, 0.4494], ["O", "2i", 0.4367, 0.7327, 0.9803], ["N", "2i", 0.2632, 0.6295, 0.4704], ["N", "2i", 0.2751, 0.2611, 0.9799], ["Cl", "2i", 0.1522, 0.6225, 0.2001], ["Cl", "2i", 0.3262, 0.1036, 0.7407]], "relaxed_in": "r²SCAN+rVV10", "starting_structure": "a measured one from the Crystallography Open Database"}, "ground_state": {"method": "r²SCAN+rVV10", "program": "dft", "energy_above_hull_meV_per_atom": 176, "magnetic_order": "none"}, "notes_on_the_results": {"notes": ["By Löwdin's projections, Cl1's p orbital along the axis of Vzz holds 1.96 electrons, and the two across it 1.86 each on average; Cl2's p orbital along the axis of Vzz holds 1.95 electrons, and the two across it 1.87 each on average. These counts move charge from anions to cations, so they compare only between sites with like neighbours, and to about 0.03 electron. In our tests an imbalance of under 0.2 electron followed the gradient poorly.", "Where the asymmetry is near 1, Vzz's sign and axis say little."]}, "run_times": {"this_property": ["r²SCAN+rVV10 single point with electric field gradients (64 atoms, 80 k-points): 31 s on 16 vCPUs (AMD EPYC).", "r²SCAN+rVV10 single point (64 atoms, 80 k-points): 83 s on 16 vCPUs (Intel Xeon).", "Together these used 30 vCPU-minutes."]}}